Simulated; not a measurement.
{"formula": "ZrAsP", "space_group": "Pnma", "property": "optical response and colour of a metal", "method": {"name": "r²SCAN", "program": "dft", "known_error": "In our tests on 21 metals, its reflectance near 633 nm missed the measured one by 4 percentage points in the median, but by 19 to 28 in copper, TiN and AuAl₂, and in an earlier test by 38 in VN."}, "notes": ["The spectrum is that of independent particles, without local fields or spin–orbit coupling. The free electrons' damping isn't calculated, but taken as 0.1 eV. The transitions between bands are smeared by 0.1 eV, and their lifetimes, which would smooth peaks and dips, are left out.", "A reflectance is a flat surface's at normal incidence, and the colour is that of its mirror reflection in daylight. They and ε are means over polarisations. The film is free-standing and has that mean ε, and the sunlight is AM1.5G. The sphere is far smaller than the wavelength, and a value for a range is a mean over photon energy. The dip is the lowest clear local minimum from 390 to 750 nm, and its place is only rough.", "The lowest plasmon is taken as the first energy at which ε₁ rises through zero with an ε₂ under 2, or under 5 if that zero is sharp. The strongest peak of energy loss can lie far higher. Over 8 eV ε₁ often grazes zero, so the plasmon can be many eV wide, and another zero could have counted. Its energy hasn't been tested against measurement."], "structure": {"cell": {"a": 6.673, "b": 3.621, "c": 9.016}, "sites": [["Zr", "4c", 0.2153, 0.25, 0.1603], ["As", "4c", 0.1208, 0.25, 0.4571], ["P", "4c", 0.0906, 0.25, 0.8475]], "relaxed_in": "r²SCAN", "starting_structure": "a calculated one from the Open Quantum Materials Database"}, "values": {"unscreened_plasma_energy_of_free_electrons_eV": 2.02, "least_unscreened_plasma_energy_over_polarisations_eV": 1.31, "polarisation_of_plasmon_and_onset": "along a", "lowest_plasmon_eV": 18.91, "interband_onset_eV": null, "reflectance_percent": {"450 nm": 52, "550 nm": 48, "633 nm": 48, "650 nm": 48}, "permittivity_at_633_nm": {"ε1": 15, "ε2": 18}, "dip_in_reflectance": {"wavelength_nm": 740, "reflectance_percent": 48}, "interband_ε2": {"0.5 eV": 31, "0.75 eV": 31, "1 eV": 27, "1.25 eV": 20, "1.5 eV": 20, "2 eV": 18, "3 eV": 24, "5 eV": 15}, "colour_CIELAB": {"L*": 75, "a*": 1, "b*": -4, "C*": 4}, "sunlight_absorbed_by_an_opaque_piece_percent": 49, "daylight_through_a_10_nm_film_percent": 22, "width_of_hyperbolic_range_eV": 0.0, "absorption_of_a_small_sphere_in_water_um2_per_um3": {"400 to 700 nm": 7.3, "700 to 1350 nm": 3.5}, "mean_interband_ε2_from_800_to_2500_nm": 26}, "ground_state": {"method": "r²SCAN", "program": "dft", "energy_above_hull_meV_per_atom": 54, "magnetic_order": "none"}, "notes_on_the_results": {"notes": ["The free electrons' plasma energy is 2.02 eV (2.3 along a, 2.2 along b and 1.3 along c). The plasmon is given for light polarised along a, where the crystal conducts best. That polarisation's ε₁ first rises through zero at 0.28 eV, but with an ε₂ of 58 that is too damped to count as a plasmon. The lowest zero that is sharp, or has little loss, is the plasmon at 18.91 eV.", "Up to 8 eV, the mean ε₂ of the transitions between bands has a local peak of 25 at 3.2 eV. For light polarised along a, the ε₂ of the transitions between bands is already over 1 at 0.3 eV, the lowest energy that is looked at, so no onset is given. A clear window, in which it stays under 1 just above the plasmon, is looked for only where the plasmon lies under 5 eV.", "At 633 nm, depending on the polarisation, it reflects 49% along a, 49% along b and 46% along c, a contrast of 3 points.", "The absorption of a small sphere of it in water has no strong, clear peak between 0.5 and 5 eV, but rises to 35 μm² per μm³ by 5 eV. The sphere's plasmon needs ε₁ near −3.5 and a small ε₂.", "From 3.72 eV to 4.38 eV, ε₁ is negative for one polarisation and positive for another. But to count as hyperbolic it has to be larger in size than ε₂ in both, and no such range is 0.05 eV wide. Within that stretch it comes nearest at 4.00 eV, where ε is −1.9 + 21i along a, −1.1 + 20i along b and 3.1 + 19i along c."]}, "run_times": {"this_property": ["r²SCAN single point with independent-particle optics (12 atoms, 270 k-points, 135-point k-mesh for the optics, 149 bands, k·p interpolation between the k-points): 2.3 min on 4 vCPUs (Intel Xeon)."]}}